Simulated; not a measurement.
{"formula": "Rb4Cd2PbSn", "space_group": "Amm2", "property": "electric field gradients and quadrupole couplings", "method": {"name": "r²SCAN", "program": "dft", "known_error": "In our tests on 74 crystals, 83 quadrupole couplings of various elements lay typically 10% from the measured ones, and within 25% four times in five, though small ones can be far off."}, "notes": ["The gradients are for atoms at rest. Vzz is the tensor's principal value of largest size. A coupling is the size of eQVzz/h, for the isotope's tabulated quadrupole moment Q (Stone, IAEA, INDC(NDS)-0833, 2021). A site's number counts its element's sites in the structure's order.", "Spin–orbit coupling is left out, which can move the gradients at and beside Pb and Sn. In our tests it moved some heavy elements' by next to nothing, and Bi's in Bi₂Se₃ by over half.", "We haven't compared a gradient at Pb with measurement, so the known error doesn't cover it.", "The remaining notes are on the crystal's structure and ground state.", "Without spin–orbit coupling, the gap in r²SCAN of a compound of Pb, Bi or Po can be far wider than the real one, as it is in PbTe and Bi₂Te₃."], "caution": "Some of these results are doubtful; see the notes after them.", "values": {"sites": {"Rb1": {"Vzz_1e21_V_per_m2": -1.99, "asymmetry": 0.68, "Vzz_axis": "along its bonds to Pb and Rb", "isotope": "87Rb", "quadrupole_coupling_size_MHz": 6.41, "highest_NQR_line_MHz": 3.44}, "Rb2": {"Vzz_1e21_V_per_m2": -2.42, "asymmetry": 0.21, "Vzz_axis": "towards a neighbouring Sn", "isotope": "87Rb", "quadrupole_coupling_size_MHz": 7.81, "highest_NQR_line_MHz": 3.93}, "Cd": {"Vzz_1e21_V_per_m2": -23.6, "asymmetry": 0.25}, "Pb": {"Vzz_1e21_V_per_m2": 13.4, "asymmetry": 0.96}, "Sn": {"Vzz_1e21_V_per_m2": -4.66, "asymmetry": 0.76}}}, "structure": {"cell": {"a": 6.759, "b": 11.486, "c": 8.768}, "sites": [["Rb", "4d", 0, 0.1697, 0], ["Rb", "4e", 0.5, 0.1712, 0.2919], ["Cd", "4c", 0.2515, 0, 0.6499], ["Pb", "2a", 0, 0, 0.39], ["Sn", "2b", 0.5, 0, 0.9032]], "relaxed_in": "r²SCAN", "starting_structure": "a calculated one from the Open Quantum Materials Database"}, "ground_state": {"method": "r²SCAN", "program": "dft", "energy_above_hull_meV_per_atom": 0, "magnetic_order": "none"}, "notes_on_the_results": {"notes": ["Where the asymmetry is near 1, Vzz's sign and axis say little."]}, "run_times": {"this_property": ["r²SCAN single point with electric field gradients (8 atoms, 144 k-points): 36 s on 4 vCPUs (Intel Xeon)."]}}